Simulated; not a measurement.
{"formula": "VW4Mo", "space_group": "C2/m", "property": "plasma frequency and Fermi velocity", "method": {"name": "r²SCAN", "program": "The DFT code and BoltzTraP2 26.3.1", "known_error": "In our tests on 28 metals, its plasma frequencies missed the measured ones by 13% in the median and were mostly too high, most of all in the magnets Fe and FeSn, at 1.7 and 2.6 times the measured."}, "notes": ["BoltzTraP2 interpolated the bands from 614 irreducible k-points. The sums over the Fermi surface are at 300 K, without spin–orbit coupling. The plasma frequency is Drude's, unscreened. All electrons are taken to have one mean free path λ, which isn't calculated. Correlations that make electrons heavier are left out."], "caution": "The crystal's structure or ground state is in some doubt; see the notes after the results.", "values": {"plasma_frequency_eV": 6.42, "rms_fermi_velocity_1e5_m_per_s": 7.91, "resistivity_times_mean_free_path_1e-16_ohm_m2": 10.2, "lowest_plasma_frequency_eV": 6.29, "highest_plasma_frequency_eV": 6.51, "resistivity_times_mean_free_path_along_best_axis_1e-16_ohm_m2": 9.79, "resistivity_times_mean_free_path_along_worst_axis_1e-16_ohm_m2": 10.4}, "structure": {"cell": {"a": 9.903, "b": 3.137, "c": 6.266, "beta": 108.42}, "sites": [["V", "2a", 0, 0, 0], ["W", "4i", 0.3343, 0, 0.1648], ["W", "4i", 0.3345, 0, 0.6695], ["Mo", "2c", 0, 0, 0.5]], "relaxed_in": "r²SCAN", "starting_structure": "a calculated one from the Alexandria database"}, "ground_state": {"method": "r²SCAN", "program": "dft", "energy_above_hull_meV_per_atom": 7, "magnetic_order": "none"}, "notes_on_the_results": {"notes": ["The plasma frequency is 6.51 eV at 25° from the normal to the ab plane, 6.46 along b and 6.29 along [10−1], with a root mean square of 6.42. On their own k-mesh, these sums have 0.39 states per eV and atom at the Fermi level.", "The resistivity times λ is 9.79 × 10⁻¹⁶ Ω m² at 4° from [101] and 10.4 across that direction, with a harmonic mean of 10.2.", "The remaining notes are on the crystal's structure and ground state.", "Another structure of this formula, one from Alexandria in space group P-3m1, lies 7 meV per atom below the crystal."]}, "run_times": {"this_property": ["r²SCAN single point with band energies, 3 runs (6 atoms, 540 k-points): from 8 s (bands at 262 k-points) to 9 s (bands at 320 k-points) on 16 vCPUs (AMD EPYC), summing to 26 s.", "BoltzTraP2, band interpolation and Boltzmann transport, 2 runs (6 atoms, 6 bands): 9 s (262 irreducible k-points) and 9 s (614 irreducible k-points) on 4 vCPUs (AMD EPYC).", "Together these used 8.1 vCPU-minutes."]}}